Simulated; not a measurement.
{"formula": "MnCO3", "space_group": "R-3c", "property": "lattice thermal conductivity", "of": {"temperature_K": 300}, "method": {"name": "the phonons' Boltzmann equation with three-phonon, four-phonon and isotope scattering but none by spins, and wave-like tunnelling between branches, on forces from r²SCAN+U", "program": "The DFT code, phono3py 4.13 and FourPhonon 1.3, with our own scripts for the force constants", "known_error": "In our test of r²SCAN near 300 K on 44 crystals that are bonded in three dimensions, it lay typically 13% above single crystals' measured values and 50% above polycrystals', and one in ten was off by a factor of 2. None of those was a metal or a magnet, or held hydrogen."}, "notes": ["The conductivity is a mean over directions, for the perfect lattice as it is at 0 K, whether or not that survives to this temperature.", "The force constants were fitted to the forces in 96 randomly displaced supercells, with Born charges found by perturbation theory with PBEsol+U, on the crystal as relaxed in that, with a U of 3.9 eV on Mn.", "The forces are those of the antiferromagnetic state that was calculated, at 0 K. Heat that the spins carry is left out, and so is their scattering of phonons. That scattering would lower the lattice's part, above all where the spins are disordered. In our test at 300 K, MnF₂, MnO and MnTe, and NiO and Fe₂O₃ with a U, came out at 0.7 to 1.4 times their measured conductivities, but Cr₂O₃ at 3.4 times.", "The strongest bonds set the cubic forces' share, which says little of a loosely held atom.", "The carriers' medians are weighted by the heat that each mode carries, and that of the free path needn't be the product of the other two. These medians follow whichever modes still carry the heat, so more scattering can raise them.", "Branches are counted from the lowest at each wavevector.", "The phonons' mesh has 1,089 wavevectors, and a listed mode's share of the heat is that of all its equivalent wavevectors together. The modes nearest Γ also stand for the longer waves that the mesh misses, so their shares, and those of the lowest frequencies, depend on the mesh.", "Tunnelling between branches is in the conductivity, and is left out of the shares of the heat and of the medians.", "The grains' walls are taken to scatter every phonon. The values by axis within one grain have the bulk crystal's tunnelling.", "The heat capacity and the diffusivity too are the vibrations' alone.", "Wavevectors q are in the reciprocal axes of the conventional cell.", "The remaining notes are on the crystal's structure and ground state.", "In our tests on oxides of divalent Mn or Ni, the gap in r²SCAN with a U was mostly too narrow, by up to 1.8 eV.", "r²SCAN+U can choose the wrong magnetic order, or give one to a crystal that really has none."], "values": {"conductivity_W_per_m_K": 6.7, "conductivity_by_axis_W_per_m_K": {"a": 6.7, "b": 6.7, "c": 6.6}, "isotopically_pure_conductivity_W_per_m_K": 6.7, "conductivity_in_100_nm_grains_W_per_m_K": 5.2, "conductivity_by_axis_within_one_100_nm_grain_W_per_m_K": {"a": 5.4, "b": 5.4, "c": 4.8}, "frequency_below_which_heat_is_carried_in_100_nm_grains_cm-1": {"50%": 107, "90%": 220}, "percent_of_heat_by_the_lowest_three_branches_in_100_nm_grains": 64, "lattice_thermal_diffusivity_mm2_per_s": 2.6, "isochoric_heat_capacity_MJ_per_m3_K": 2.54, "heat_carriers": {"median_free_path_nm": 15, "median_speed_km_per_s": 3.1, "median_lifetime_ps": 4.3, "percent_of_heat_capacity_that_carries_half_the_heat": 2.3}, "frequency_below_which_heat_is_carried_cm-1": {"50%": 94, "90%": 209}, "percent_of_heat_by_frequency_cm-1": {"0 to 25": 3, "25 to 50": 19, "50 to 75": 16, "75 to 100": 15, "100 to 125": 15, "125 to 150": 8, "150 to 175": 5, "175 to 200": 7, "200 to 225": 5, "225 to 250": 3, "over 250": 4}, "percent_of_heat_by_branch": {"1": 25, "2": 23, "3": 24, "4": 5, "5": 3, "6": 2, "7 to 30": 18}, "modes_that_carry_the_most_heat": [{"branch": 3, "at": "q = (0, 0, 1/3)", "equivalent_wavevectors": 2, "frequency_cm-1": 41, "speed_km_per_s": 5.7, "lifetime_ps": 61, "percent_of_heat": 4.4}, {"branch": 2, "at": "q = (1/11, 0, 0)", "equivalent_wavevectors": 6, "frequency_cm-1": 29, "speed_km_per_s": 4.1, "lifetime_ps": 36, "percent_of_heat": 3.8}, {"branch": 3, "at": "q = (1/11, 0, 0)", "equivalent_wavevectors": 6, "frequency_cm-1": 56, "speed_km_per_s": 7.5, "lifetime_ps": 9.8, "percent_of_heat": 3.4}, {"branch": 2, "at": "q = (1/11, 0, 1/3)", "equivalent_wavevectors": 6, "frequency_cm-1": 32, "speed_km_per_s": 3.2, "lifetime_ps": 43, "percent_of_heat": 2.5}, {"branch": 3, "at": "q = (0, 1/11, 1/3)", "equivalent_wavevectors": 6, "frequency_cm-1": 64, "speed_km_per_s": 6.2, "lifetime_ps": 10, "percent_of_heat": 2.1}, {"branch": 1, "at": "q = (1/11, 0, 1/3)", "equivalent_wavevectors": 6, "frequency_cm-1": 32, "speed_km_per_s": 3.1, "lifetime_ps": 37, "percent_of_heat": 2.0}, {"branch": 1, "at": "q = (0, 1/11, 1/3)", "equivalent_wavevectors": 6, "frequency_cm-1": 36, "speed_km_per_s": 3.5, "lifetime_ps": 27, "percent_of_heat": 1.9}, {"branch": 1, "at": "q = (1/11, 0, 0)", "equivalent_wavevectors": 6, "frequency_cm-1": 24, "speed_km_per_s": 3.4, "lifetime_ps": 26, "percent_of_heat": 1.8}], "heat_capacity_weighted_anharmonic_linewidth_percent_of_frequency": 1.7, "cubic_forces_at_classical_thermal_displacements_percent_of_harmonic": 13, "four_phonon_percent_of_heat_carrying_phonons_scattering": 10, "tunnelling_percent_of_conductivity": 6}, "measured": ["Measured: thermal conductivity 3.85 W/(m K) (polycrystal, 97% dense, 304 K, measured on a machined disk)."], "structure": {"cell": {"a": 4.788, "c": 15.629}, "sites": [["Mn", "6b", 0, 0, 0], ["C", "6a", 0, 0, 0.25], ["O", "18e", 0.2686, 0, 0.25]], "relaxed_in": "r²SCAN+U (U = 1.7 eV on Mn)", "starting_structure": "a measured one from the Crystallography Open Database"}, "ground_state": {"method": "r²SCAN+U", "program": "dft", "energy_above_hull_meV_per_atom": 0, "magnetic_order": "antiferromagnetic"}, "notes_on_the_results": {"notes": ["The conductivity would be 13% higher without four-phonon scattering, and 1% higher in the relaxation-time approximation.", "Our own correction for the longest sound waves, which phono3py's mesh samples poorly, gives 10% of the conductivity.", "Tunnelling isn't calculated again for the mean values without four-phonon scattering, with one isotope of each element and in grains, but is held at 0.39 W/(m K).", "By the fitted force constants, the lowest optical mode at Γ is 149 cm⁻¹, with 62% of its kinetic energy on O and 33% on Mn; and the lowest mode of the waves that double the cell, at q = (0, 0, 3/2), is 105 cm⁻¹, moving the atoms mostly perpendicular to c, with 51% of its kinetic energy on Mn and 40% on O.", "A separate calculation of its harmonic spectrum, by frozen waves, found no imaginary mode at its own wavevectors."]}, "run_times": {"this_property": ["Drawing of randomly displaced supercells: 1 s on 4 vCPUs (AMD EPYC).", "r²SCAN+U single point, 90 runs (spin-polarised): from 8 s (50 atoms, 6 k-points) to 20 s (40 atoms, 12 k-points) on 16 vCPUs (AMD EPYC), summing to 19 min.", "r²SCAN+U single point, 10 runs (30 atoms, spin-polarised): from 13 s to 19 s (both of those: 12 k-points) on 4 vCPUs (AMD EPYC), summing to 2.7 min.", "PBEsol+U single point, 2 runs (10 atoms, spin-polarised): 6 s (108 k-points) and 12 s (432 k-points) on 4 vCPUs (AMD EPYC).", "PBEsol+U relaxation (10 atoms, 108 k-points, spin-polarised, 6 steps): 11 s on 4 vCPUs (AMD EPYC).", "PBEsol+U single point with band energies (10 atoms, 432 k-points, bands at 141 k-points, spin-polarised): 7 s on 16 vCPUs (AMD EPYC).", "PBEsol+U single point with band energies (10 atoms, 432 k-points, bands at 40 k-points, spin-polarised): 16 s on 4 vCPUs (AMD EPYC).", "PBEsol+U DFPT permittivity and Born charges with their ground state (10 atoms, 108 k-points, spin-polarised): 40 s on 16 vCPUs (AMD EPYC).", "phono3py and FourPhonon, phonon Boltzmann transport with three-phonon scattering and randomly sampled four-phonon processes, after a fit of force constants to given forces (10 atoms, 1,089 three-phonon q-points): 4.8 min on 16 vCPUs (AMD EPYC).", "Together these used 6.8 vCPU-hours."]}}